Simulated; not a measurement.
{"formula": "LiAlTeSe", "space_group": "Cc", "property": "electric field gradients and quadrupole couplings", "method": {"name": "r²SCAN+rVV10", "program": "dft", "known_error": "In our tests on 74 crystals, 83 quadrupole couplings of various elements lay typically 10% from the measured ones, and within 25% four times in five, though small ones can be far off."}, "notes": ["The gradients are for atoms at rest. Vzz is the tensor's principal value of largest size. A coupling is the size of eQVzz/h, for the isotope's tabulated quadrupole moment Q (Stone, IAEA, INDC(NDS)-0833, 2021).", "Spin–orbit coupling is left out, which can move the gradients at and beside Te. In our tests it moved some heavy elements' by next to nothing, and Bi's in Bi₂Se₃ by over half.", "The remaining notes are on the crystal's structure and ground state.", "The gap in r²SCAN+rVV10 is typically 20 to 30% too narrow, by our tests.", "With spin–orbit coupling a gap in r²SCAN+rVV10 is usually too narrow, so it needn't be nearer the real one than the gap without."], "caution": "Some of these results are doubtful; see the notes after them.", "values": {"sites": {"Li": {"Vzz_1e21_V_per_m2": 0.068, "asymmetry": 0.43, "isotope": "7Li", "quadrupole_coupling_size_MHz": 0.066, "highest_NQR_line_MHz": 0.034}, "Al": {"Vzz_1e21_V_per_m2": 0.198, "asymmetry": 0.71, "Vzz_axis": "at 75° to its shortest bond (to Se)", "isotope": "27Al", "quadrupole_coupling_size_MHz": 0.701, "highest_NQR_line_MHz": 0.194}, "Te": {"Vzz_1e21_V_per_m2": -28.0, "asymmetry": 0.79}, "Se": {"Vzz_1e21_V_per_m2": -15.7, "asymmetry": 0.95}}}, "structure": {"cell": {"a": 8.622, "b": 8.643, "c": 6.965, "beta": 126.36}, "sites": [["Li", "4a", 0, 0.142, 0], ["Al", "4a", 0.0285, 0.3851, 0.4988], ["Te", "4a", 0.1539, 0.1313, 0.7495], ["Se", "4a", 0.1347, 0.3887, 0.2482]], "relaxed_in": "r²SCAN+rVV10", "starting_structure": "a calculated one, made by putting other elements into a structure from the Materials Project or the Crystallography Open Database and relaxing it with the learned potential PET-OMat"}, "ground_state": {"method": "r²SCAN+rVV10", "program": "dft", "energy_above_hull_meV_per_atom": 11, "magnetic_order": "none"}, "notes_on_the_results": {"notes": ["By Löwdin's projections, Al's p orbital along the axis of Vzz holds 0.59 electrons, and the two across it 0.57 each on average. These counts move charge from anions to cations, so they compare only between sites with like neighbours, and to about 0.03 electron. In our tests an imbalance of under 0.2 electron followed the gradient poorly.", "Where the asymmetry is near 1, Vzz's sign and axis say little."]}, "run_times": {"this_property": ["r²SCAN+rVV10 single point with electric field gradients (8 atoms, 200 k-points): 23 s on 4 vCPUs (Intel Xeon).", "r²SCAN+rVV10 single point (8 atoms, 200 k-points): 26 s on 4 vCPUs (Intel Xeon).", "Together these used 3.3 vCPU-minutes."]}}